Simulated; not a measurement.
{"formula": "TiHTeI", "space_group": "R3m", "property": "effective masses", "method": {"name": "r²SCAN+rVV10 without spin–orbit coupling or phonons, as the bare bands' conductivity masses, averaged over each edge's carriers at 300 K", "program": "The DFT code and BoltzTraP2 26.3.1", "known_error": "In our tests against HSE06 with spin–orbit coupling, r²SCAN's mean masses were 8% off for the electrons of 12 semiconductors and 13% off for the holes of nine, which were mostly too light."}, "notes": ["A carrier's mass is the harmonic mean over directions.", "The distance to the next band is the least at one k-point, among the states within 0.1 eV of the edge.", "Spin–orbit coupling on its heavy atoms can change the masses markedly.", "Coordinates of k are in the reciprocal axes of the conventional cell.", "The remaining notes are on the crystal's structure and ground state.", "Without spin–orbit coupling, a narrow gap in r²SCAN+rVV10 of a compound of Sb, Te, Hg or Tl can be too wide as well as too narrow.", "With spin–orbit coupling a gap in r²SCAN+rVV10 is usually too narrow, so it needn't be nearer the real one than the gap without."], "structure": {"cell": {"a": 3.607, "c": 22.152}, "sites": [["Ti", "3a", 0, 0, 0], ["H", "3a", 0, 0, 0.3336], ["Te", "3a", 0, 0, 0.5829], ["I", "3a", 0, 0, 0.7557]], "relaxed_in": "r²SCAN+rVV10", "starting_structure": "a calculated one from the Alexandria database"}, "values": {"electron_mass_mₑ": 1.0, "electron_masses_by_direction_mₑ": {"in the ab plane": 1.2, "along c": 0.83}, "electron_density_of_states_mass_mₑ": 3.4, "effective_density_of_conduction_states_at_300_K_per_cm3": 1.6e+20, "conduction_bottom_at": "near k = (0.18, 0.18, 0)", "distance_to_the_next_conduction_band_eV": 0.43, "hole_mass_mₑ": 0.87, "hole_masses_by_direction_mₑ": {"in the ab plane": 0.79, "along c": 1.1}, "hole_density_of_states_mass_mₑ": 2.7, "effective_density_of_valence_states_at_300_K_per_cm3": 1.1e+20, "valence_top_at": "near k = (0.07, 0.02, 1.5)", "distance_to_the_next_valence_band_eV": 0.24}, "ground_state": {"method": "r²SCAN+rVV10", "program": "dft", "energy_above_hull_meV_per_atom": 34, "magnetic_order": "none"}, "run_times": {"this_property": ["r²SCAN+rVV10 single point with band energies, 7 runs (4 atoms, 100 k-points): from 5 s (bands at 2 k-points) to 19 s (bands at 320 k-points) on 4 vCPUs (Intel Xeon), summing to 83 s.", "BoltzTraP2, band interpolation and Boltzmann transport (4 atoms, 5 bands, 637 irreducible k-points): 46 s on 4 vCPUs (AMD EPYC).", "Together these used 8.6 vCPU-minutes."]}}